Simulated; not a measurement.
{"fragment": "H2", "formula": "H2", "covered_by": "tmm*, 2 in the cell, or 2.0 a nm²", "abbreviations": {"tmm": "trimethylenemethane, C4H6"}, "face": "Ru(0001)", "about": "Part of a network of reactions for the thermal atomic layer deposition of Ru on itself. The slab was cut from the crystal at rev-vdW-DF2's lattice (a = 2.711, c = 4.276 Å), and is 6.4 Å thick, with its lowest 50% of atoms held. In rev-vdW-DF2's tests of this slab with Cl, CO and an adatom, a finer k-mesh than the energies' moved an energy of adsorption by up to 0.01 eV (0.5%), a wider cell (where the site was the same) by 0.01 eV (0.6%), and more held layers by 0.07 eV (3.3%), where the percentages are of those energies' mean size.", "method": "Plane-wave PAW DFT in our DFT code. rev-vdW-DF2 made the structures and vibrations, from starts that learned potentials proposed, and r²SCAN+rVV10, optB88-vdW and RPBE are single points on those structures. optB88-vdW is close kin to rev-vdW-DF2, so their agreement shows little. RPBE has no dispersion, so it binds large fragments too weakly, to the slab and to each other. A star marks what is adsorbed. Energies are electronic, with no zero-point energy unless they say so. PET-MAD ran with D3 dispersion. The slab is Ru64, with its lowest 32 atoms held, in a cell of 1.02 nm² by 25 Å, with a dipole correction. Its k-mesh is 2×2 shifted for structures and 3×3 shifted for energies, which are extrapolated from a Gaussian smearing of 0.2 eV. Each energy had a search for lower electronic states. rev-vdW-DF2's also tested for a magnet, and the other methods have spin only where it found one. In a bond or a structure the slab's atoms are marked (s) and the layer's (l), and z is from the slab's highest atom under the layer alone. Atoms count as bonded within 1.22 times the sum of their covalent radii plus 0.1 Å, and hollows of different stacking aren't told apart. Wavenumbers are with the slab held still, so by the reduced mass the stretch of a bond to one of its atoms is too low, by up to about half where that atom is much the lighter. The layer is held still too, so the stretch of a heavy atom's bond to one of its light atoms can be several times too low. The layer's copies are spectators, and whatever the equation names is added to them. Every structure has that same count, which stay whole on the slab but are arranged anew, and its energy is taken against the layer alone, as its own search arranged it, which needn't be the lowest way. What is added can squeeze the spectators into the rest of a small cell, which can cost more than on a wide face at this coverage. Only a metal atom that is added, bare or in a complex, may bond to spectators, and not if one of its ligands is their like. Any other bond to one counts as another species, and so as another step. Whether such a layer would form, or last at a process's temperature, isn't tested here.", "the_layer_alone_in_rev-vdW-DF2": {"copies_by_their_bonds": {"C to 1 Ru (×3)": 2}}, "known_errors": ["Against 9 binding energies of H, O and small molecules on Ru, Rh and Ir, derived from measurements, the mean absolute error was 0.33 eV (29% of the mean size) in rev-vdW-DF2, 0.49 (43%) in r²SCAN+rVV10, 0.33 (29%) in optB88-vdW and 0.29 (25%) in RPBE. In rev-vdW-DF2, all of them were too strong. RPBE's error is mostly that of NH₃ and two alkanes, which it binds too weakly or not at all. In rev-vdW-DF2, 7 differences between them of over 0.2 eV (0.61 on average) were 25% off, and 100% had the right sign. So rev-vdW-DF2 missed our pass mark (0.2 eV and 25%, with differences under 50% off and 85% right in sign). Trends between faces are barely tested. No measured case had a halogen, a precursor or a large ligand, or was on Mo or a compound.", "That check is of clean faces. Among spectators only two values were checked, water's binding among O on Ru and CO's barrier to burning among O on Rh (with 0.44 of a layer, against the measured 0.5), and the mean absolute error was 0.18 eV (20% of the mean size) in rev-vdW-DF2, 0.33 (37%) in r²SCAN+rVV10, 0.18 (21%) in optB88-vdW and 0.27 (30%) in RPBE. These are too few for a pass.", "A lower arrangement may exist. A fragment that is no step's reactant has seldom had such a start.", "Of 161 random states and tops on covered faces, a search twice as long from another seed found one lower by over 0.1 eV for 29 (18%), by 1.12 eV at most, and only a higher one for 25. It found one for 1 of the 2 that had none.", "In 14 random cases with no spin in the narrower cells, VASP's r²SCAN+rVV10 gave the saddles' heights over their two ends within 0.008 eV of this program's on average (1.0% of their mean size), and 0.04 eV at worst."], "search": "The learned potential PET-MAD relaxed 56 starts, and then 32 changes to the lowest. The starts brought the free molecule down onto the layer or into a hole in it, or took its poses from the clean face, so a lower form may lie behind a barrier. Another learned potential relaxed the lowest again. DFT relaxed 4 of the proposed structures.", "reaction": "H2(g) → H2*", "its_energy_eV": {"covered": {"rev-vdW-DF2": -0.42, "r²SCAN+rVV10": -0.57, "optB88-vdW": -0.35, "RPBE": -0.19, "range": "0.38 eV, 99% of their mean size (0.22 eV without RPBE)", "signs": "agree"}, "clean": {"rev-vdW-DF2": -0.52, "r²SCAN+rVV10": -0.69, "optB88-vdW": -0.44, "RPBE": -0.28}}, "rise_from_the_clean_face_eV": {"rev-vdW-DF2": 0.1, "r²SCAN+rVV10": 0.12, "optB88-vdW": 0.09, "RPBE": 0.09, "range": "0.03 eV, of values near zero (0.03 eV without RPBE)", "signs": "agree"}, "entrance": "PET-MAD pressed the molecule through the layer onto the slab and lifted it off in several ways, and DFT relaxed only the highest point of the lowest one or two, with the height of its centre held and springs that keep its bonds from stretching far, which can raise it. A point whose layer then moved by over 0.8 Å is passed over, so the easiest way in may be lower. It lay 3.9 Å from the slab, and at -0.06 eV against the free molecule in rev-vdW-DF2. So no clear barrier over the gas was seen, but the potential may hide one further in.", "in_rev-vdW-DF2": {"bonded": "H to 1 Ru (×2)", "bonded_on_the_clean_face": "H to 1 Ru (×2)", "bonds_to_the_slab_Å": {"H1–Ru(s)": [1.71], "H2–Ru(s)": [1.71]}, "own_bonds_Å": {"H1–H2": 0.96}, "bader_charge_e": -0.1, "bader_charges_e": {"H1": -0.05, "H2": -0.05}, "work_function_eV": {"the_layer_alone": 4.29, "with_it": 4.18}, "wavenumbers_cm-1": "105 282 336 723 1787 2049", "to_the_nearest_spectators_Å": ["H2–C(l) 4.34", "H1–C(l) 4.34"], "structure_Å": "H1 0.00 0.00 1.71; H2 -0.81 0.52 1.70; Ru(s) -0.40 0.25 0.06; C(l) -4.55 2.67 2.16; C(l) 3.75 -2.15 2.15"}, "doubts": ["Some of these results are doubtful; see the notes after them."], "notes_on_the_results": {"doubts": ["On PET-MAD 9 of 40 starts of H2* on the clean face broke up, so it may split as it lands. Its state is only the lowest that stayed whole."]}, "run_times": ["a search for a fragment's layers with the learned potential PET-MAD (124 atoms): 1,843 s on 16 vCPUs (AMD EPYC).", "anneals by molecular dynamics, and relaxations with a learned potential, and not DFT (84 atoms): 95 s on one shared H100.", "relaxations with a learned potential, and not DFT, 2 runs (84 to 86 atoms): 2 s each on one shared H100.", "rev-vdW-DF2 relaxation of a slab in our DFT code, 8 runs (84 to 86 atoms): 69 to 240 s each on 16 vCPUs (AMD EPYC, Intel Xeon).", "rev-vdW-DF2 single point on a slab in our DFT code, with a search for lower electronic states, 4 runs (84 to 86 atoms): 25 to 361 s each on 16 vCPUs (AMD EPYC, Intel Xeon).", "a search for a fragment's poses with the learned potential PET-MAD (66 atoms): 158 s on 16 vCPUs (AMD EPYC).", "a search for a fragment's poses among spectators with the learned potential PET-MAD (86 atoms): 670 s on 16 vCPUs (Intel Xeon).", "r²SCAN+rVV10 single point on a slab in our DFT code, with a search for lower electronic states, 3 runs (84 to 86 atoms): 139 to 390 s each on 16 vCPUs (AMD EPYC, Intel Xeon).", "optB88-vdW single point on a slab in our DFT code, with a search for lower electronic states, 3 runs (84 to 86 atoms): 49 to 110 s each on 16 vCPUs (AMD EPYC, Intel Xeon).", "RPBE single point on a slab in our DFT code, with a search for lower electronic states, 3 runs (84 to 86 atoms): 39 to 81 s each on 16 vCPUs (AMD EPYC, Intel Xeon).", "rev-vdW-DF2 force constants of an adsorbate by finite differences in our DFT code (86 atoms): 181 s on 16 vCPUs (AMD EPYC).", "rev-vdW-DF2 relaxation with a molecule's height held in our DFT code, with the learned potential PET-MAD choosing the steps, 2 runs (86 atoms): 59 to 217 s each on 16 vCPUs (AMD EPYC, Intel Xeon)."]}